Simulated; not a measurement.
{"material": "amorphous Si₂₆Ti₁₂Ba₆Te₅₆ oxide", "family": "optical oxide films and glasses", "design": {"base": "Te", "second": "Ba", "second_percent": 6, "third": "Si", "third_percent": 26, "fourth": "Ti", "fourth_percent": 12}, "nominal_atomic_percent": {"Ba": 2.04, "O": 65.99, "Si": 8.84, "Te": 19.05, "Ti": 4.08}, "method": "One cell of this glass, which learned potentials quenched from the melt and DFT then relaxed. One cell's values scatter about the glass's. Springs kept the hot anions from pairing. So fast a quench leaves more disorder than a real glass has, and the composition may really crystallise or unmix. VASP then calculated the cells in r²SCAN+rVV10 at one k-point, without spin. A cell counts as relaxed if no force is over 0.15 eV/Å. A learned potential proposes how the ions follow a strain or a field, and directions in which it slides are pinned. That can leave one cell's modulus a fifth too high. The moduli are Voigt's averages, an upper bound. Neighbours are counted within 1.32 times the cation's usual distance to its three nearest anions, and their means are over the cations. The mean bond length averages each kind of bond's median. The formation energy is from the elements' crystals and molecules, whose runs had their own cutoff and k-meshes, with no correction. The electrons' responses are plain r²SCAN's. The spectrum is of independent electrons on a finer mesh, with the empty bands raised by HSE06's shift. Tauc's line is fitted where α is 30,000 to 200,000 per cm, and no gap is given where it ends well below the cells' lowest transitions. The index is at 633 nm, from ε∞ in a finite field, with that spectrum's dispersion.", "check_against_measurements": {"summary": "Against measurements on dense films and bulk glasses of oxides and oxynitrides, this method's mean error, and its root-mean-square error in a change, were: density 1% low and 5% (45 cases); Young's modulus 18% low and 21% (29 cases); index 1% high and 3% (34 cases); dielectric constant κ 3% low and 37% (76 cases); Tauc gap 13% low and 23% (31 cases, and 1 with no value). Over amorphous materials of all sorts, they were 1% high and 2% for 50 bond lengths, and 1% high and 13% for 53 coordination numbers. No formation energy or thermal conductivity was compared.", "properties": {"density": {"bar": "met", "least_change_taken_as_resolved": "12%"}, "Young's modulus": {"bar": "missed, with an error in a change of 21% (23% among films), against a bar of 11% and 64% for predicting no change", "least_change_taken_as_resolved": "26%"}, "refractive index": {"bar": "missed, with an error in a change of 4.1% among films, against a bar of 3.5% and 19% for predicting no change", "least_change_taken_as_resolved": "7%"}, "dielectric constant κ": {"bar": "missed, with an error in a change of 37% (45% among films), against a bar of 15% and 90% for predicting no change", "least_change_taken_as_resolved": "57%"}, "Tauc gap": {"bar": "missed, with an error in a change of 23%, against a bar of 9% and 39% for predicting no change", "least_change_taken_as_resolved": "26%"}, "mean bond length": {"bar": "missed, with an error in a change of 2.7% among films, against a bar of 2% and 22% for predicting no change", "least_change_taken_as_resolved": "4%"}, "mean coordination number": {"bar": "missed, with an error in a change of 13% (15% among films), against a bar of 10% and 69% for predicting no change", "least_change_taken_as_resolved": "17%"}}}, "atoms_in_the_cell": {"Ba": 2, "O": 66, "Si": 9, "Te": 19, "Ti": 4}, "density_g_per_cm3": 4.611, "youngs_modulus_gpa": 53.857, "mean_coordination": 4.324, "mean_bond_length_angstrom": 1.963, "formation_energy_ev_per_atom": -1.951, "static_dielectric_constant": 15.749, "refractive_index": 1.997, "tauc_gap_ev": 3.593, "bulk_modulus_gpa": 36.015, "shear_modulus_gpa": 21.529, "electronic_dielectric_constant": 3.798, "hse06_gap_between_levels_at_gamma_ev": 3.841, "failures": [], "structure_from_the_learned_potential": {"cubic_cell_side_angstrom": 11.362, "positions_angstrom": {"Ba": [[1.988, 6.488, 3.622], [6.9, 9.461, 9.642]], "O": [[7.498, 6.68, 10.268], [8.796, 8.472, 0.702], [1.573, 2.895, 8.912], [6.774, 7.145, 5.464], [8.943, 11.08, 0.169], [2.278, 7.036, 7.574], [3.382, 4.767, 8.518], [8.782, 2.476, 5.407], [11.138, 9.897, 5.496], [3.05, 3.918, 11.273], [6.07, 2.722, 5.971], [1.225, 0.717, 5.379], [0.94, 2.856, 1.602], [1.603, 7.971, 1.257], [10.862, 6.43, 7.925], [10.285, 1.463, 3.191], [1.601, 0.311, 2.26], [6.026, 8.136, 0.606], [9.221, 5.72, 0.784], [4.663, 0.58, 2.979], [8.091, 5.471, 7.86], [3.452, 10.883, 5.032], [0.674, 5.7, 1.094], [11.341, 2.969, 5.459], [2.354, 3.873, 4.142], [1.429, 5.009, 6.454], [4.063, 6.426, 1.709], [6.713, 9.476, 6.759], [10.27, 3.807, 8.211], [7.502, 0.814, 2.882], [5.858, 7.372, 8.149], [7.102, 1.291, 10.594], [8.256, 5.38, 4.4], [5.029, 0.563, 9.532], [5.097, 2.267, 0.383], [11.006, 1.294, 7.632], [5.164, 8.907, 4.237], [1.931, 10.217, 11.215], [0.474, 9.141, 8.537], [10.923, 3.886, 10.72], [5.668, 5.666, 3.664], [2.253, 9.299, 6.653], [9.562, 7.678, 5.757], [1.673, 9.256, 3.642], [10.985, 7.537, 10.762], [8.588, 10.152, 5.118], [4.451, 3.922, 2.285], [10.976, 5.873, 4.025], [2.034, 6.736, 10.308], [7.527, 7.288, 2.748], [6.504, 5.36, 1.177], [4.492, 9.79, 8.127], [7.781, 0.484, 7.088], [9.948, 8.67, 3.409], [0.436, 0.832, 10.253], [4.785, 6.182, 10.399], [4.311, 0.979, 7.087], [11.08, 10.058, 1.504], [6.172, 0.025, 5.066], [2.552, 11.326, 8.856], [5.515, 10.932, 0.508], [9.415, 1.758, 9.846], [3.715, 9.534, 1.92], [8.872, 2.337, 0.976], [9.212, 8.902, 8.99], [2.856, 1.367, 11.007]], "Si": [[4.125, 11.33, 8.319], [5.233, 5.307, 2.138], [0.974, 7.002, 0.128], [5.601, 0.92, 11.012], [1.916, 0.212, 10.366], [9.853, 9.078, 4.971], [8.613, 1.231, 11.129], [7.352, 10.739, 5.968], [7.061, 6.433, 4.025]], "Te": [[7.626, 2.467, 6.898], [5.357, 8.298, 6.021], [9.85, 5.781, 5.461], [10.622, 9.333, 10.051], [3.344, 3.122, 9.519], [1.872, 3.252, 5.78], [5.387, 10.266, 2.448], [10.738, 1.122, 5.758], [1.477, 5.523, 8.407], [0.093, 1.164, 1.517], [6.268, 5.83, 9.083], [9.244, 9.811, 1.956], [4.273, 7.601, 0.177], [2.368, 8.776, 8.455], [10.61, 4.41, 1.123], [4.542, 1.044, 5.063], [8.49, 2.308, 2.968], [3.413, 2.581, 1.336], [9.627, 5.451, 8.998]], "Ti": [[7.735, 6.797, 0.907], [1.784, 9.754, 1.838], [1.696, 10.233, 5.195], [11.007, 2.321, 9.188]]}}, "structure_relaxed_by_dft": {"cubic_cell_side_angstrom": 11.478, "positions_angstrom": {"Ba": [[2.092, 6.694, 3.631], [6.986, 9.514, 9.667]], "O": [[7.622, 6.737, 10.385], [8.931, 8.567, 0.703], [1.524, 2.972, 9.039], [6.91, 7.19, 5.446], [9.04, 11.208, 0.167], [2.269, 7.105, 7.711], [3.346, 4.795, 8.632], [8.867, 2.389, 5.475], [11.25, 10.012, 5.493], [3.068, 3.95, 11.369], [6.152, 2.62, 6.035], [1.278, 0.698, 5.561], [0.921, 2.921, 1.724], [1.587, 8.107, 1.296], [10.951, 6.485, 8.028], [10.375, 1.427, 3.173], [1.565, 0.346, 2.349], [6.122, 8.223, 0.558], [9.347, 5.807, 0.799], [4.691, 0.649, 2.989], [8.192, 5.489, 8.024], [3.473, 10.962, 5.007], [0.683, 5.786, 1.086], [0.05, 2.986, 5.453], [2.401, 4.114, 4.282], [1.371, 5.04, 6.651], [4.199, 6.512, 1.721], [6.712, 9.498, 6.758], [10.405, 3.871, 8.347], [7.58, 0.805, 2.897], [6.035, 7.375, 8.242], [7.163, 1.301, 10.744], [8.482, 5.507, 4.355], [5.074, 0.543, 9.649], [5.094, 2.257, 0.352], [11.025, 1.369, 7.682], [5.076, 8.837, 4.326], [1.879, 10.403, 11.366], [0.473, 9.236, 8.649], [11.018, 3.891, 10.911], [5.849, 5.631, 3.646], [2.259, 9.382, 6.719], [9.683, 7.803, 5.8], [1.66, 9.412, 3.664], [11.147, 7.634, 10.862], [8.658, 10.249, 5.183], [4.518, 3.979, 2.218], [11.213, 6.056, 4.166], [2.11, 6.849, 10.481], [7.594, 7.368, 2.719], [6.606, 5.435, 1.128], [4.521, 9.827, 8.293], [7.764, 0.401, 7.136], [10.003, 8.791, 3.425], [0.408, 0.828, 10.231], [4.877, 6.271, 10.49], [4.382, 0.84, 7.149], [11.155, 10.203, 1.551], [6.187, 11.412, 5.062], [2.601, 11.44, 8.971], [5.562, 11.056, 0.537], [9.482, 1.81, 9.97], [3.679, 9.743, 1.916], [8.947, 2.333, 1.006], [9.331, 8.947, 9.111], [2.789, 1.44, 11.095]], "Si": [[4.177, 11.381, 8.44], [5.35, 5.354, 2.116], [1.01, 7.111, 0.151], [5.656, 0.916, 11.119], [1.891, 0.241, 10.447], [9.939, 9.204, 4.993], [8.692, 1.243, 11.251], [7.362, 10.775, 5.991], [7.206, 6.478, 4.004]], "Te": [[7.709, 2.372, 6.952], [5.426, 8.229, 6.039], [10.0, 5.925, 5.514], [10.732, 9.406, 10.157], [3.298, 3.137, 9.613], [1.906, 3.381, 5.862], [5.341, 10.45, 2.43], [10.909, 1.164, 5.817], [1.48, 5.603, 8.562], [0.112, 1.228, 1.562], [6.407, 5.869, 9.214], [9.319, 9.917, 1.956], [4.38, 7.658, 0.165], [2.362, 8.87, 8.521], [10.735, 4.509, 1.16], [4.577, 0.986, 5.146], [8.581, 2.284, 2.97], [3.456, 2.649, 1.316], [9.751, 5.499, 9.111]], "Ti": [[7.849, 6.883, 0.889], [1.734, 9.908, 1.855], [1.7, 10.345, 5.253], [11.084, 2.34, 9.295]]}}, "run_times": ["melt and quench on the learned potential PET-MAD-S 1.6 (with VASP's single points, to correct its pressure), 6 runs (97 to 100 atoms): 4,916 to 11,024 s each on 4 vCPUs (AMD EPYC, Intel Xeon).", "r²SCAN+rVV10 relaxation in VASP, 6 runs (97 to 100 atoms): 637 to 5,976 s each on 16 vCPUs (AMD EPYC).", "r²SCAN response to a field in VASP, 4 runs (100 atoms): 1,182 to 2,744 s each on 16 vCPUs (AMD EPYC, Intel Xeon).", "r²SCAN+rVV10 force constants in VASP, 4 runs (100 atoms): 465 to 1,491 s each on 16 vCPUs (AMD EPYC, Intel Xeon).", "r²SCAN+rVV10 elastic constants in VASP, 6 runs (97 to 100 atoms): 882 to 1,397 s each on 16 vCPUs (AMD EPYC, Intel Xeon).", "HSE06 levels in VASP, 4 runs (100 atoms): 188 to 438 s each on 16 vCPUs (AMD EPYC, Intel Xeon).", "r²SCAN optical spectrum in VASP, 4 runs (100 atoms): 722 to 841 s each on 16 vCPUs (AMD EPYC, Intel Xeon)."]}